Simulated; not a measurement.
{"formula": "Ba2ZrMoO6", "space_group": "I4/mmm", "property": "electronic permittivity and Born charges", "method": {"name": "HSE06 perturbation theory, with the ions held, on the structure from r²SCAN+U (U = 2.7 eV on Mo), in its magnetic order", "program": "dft", "known_error": "In our tests of HSE06 on 15 magnetic insulators, beside four in which it gave no value or didn't finish, the electronic permittivity was typically 6% from the measured one, and no crystal's mean error was much over 10%, except in two compounds of Eu, whose values were 20 and 51% too high, but no tested crystal had a moment on a 4d or 5d metal."}, "notes": ["The indices and the reflectance, at normal incidence, hold well below the gap and above the vibrations, and the polarisability is by Clausius and Mossotti's relation. A single permittivity is a mean over directions, and the single index and the reflectance follow from the mean electronic permittivity. The principal indices are listed lowest first, and the birefringence is their spread.", "Tensors have x along a and y in the plane of a and b, and a Born tensor is that of the atom at its site's listed position, with a row for each direction of the field. An element's sites are numbered in the structure's order.", "The structure's stability wasn't tested in HSE06.", "The remaining notes are on the crystal's structure and ground state.", "The gap in r²SCAN+U may be too narrow, but a U on Mo or W can also open a gap in a crystal that is really a metal.", "r²SCAN+U can choose the wrong magnetic order, or give one to a crystal that really has none.", "With a U, an order of the d orbitals can distort a crystal far more than it really does."], "caution": "Some of these results are doubtful; see the notes after them.", "values": {"electronic_permittivity": 5.1, "refractive_index": 2.26, "principal_refractive_indices": [2.257, 2.257, 2.264], "birefringence": 0.007, "reflectance_below_the_gap": 0.149, "electronic_polarisability_Å3_per_formula_unit": 19.6, "electronic_permittivity_tensor": [[5.09, 0, 0], [0, 5.09, 0], [0, 0, 5.13]], "born_charges_e": [{"site": "Ba", "mean": 2.77, "tensor": [[2.79, 0, 0], [0, 2.79, 0], [0, 0, 2.73]]}, {"site": "Zr", "mean": 6.58, "tensor": [[6.63, 0, 0], [0, 6.63, 0], [0, 0, 6.49]]}, {"site": "Mo", "mean": 5.31, "tensor": [[5.9, 0, 0], [0, 5.9, 0], [0, 0, 4.13]]}, {"site": "O1", "mean": -2.8, "tensor": [[-1.9, 0, 0], [0, -1.9, 0], [0, 0, -4.6]]}, {"site": "O2", "mean": -2.96, "tensor": [[-3.57, -1.58, 0], [-1.58, -3.57, 0], [0, 0, -1.72]]}]}, "structure": {"cell": {"a": 5.826, "c": 8.394}, "sites": [["Ba", "4d", 0, 0.5, 0.25], ["Zr", "2a", 0, 0, 0], ["Mo", "2b", 0, 0, 0.5], ["O", "4e", 0, 0, 0.2487], ["O", "8h", 0.2553, 0.2553, 0]], "relaxed_in": "r²SCAN+U (U = 2.7 eV on Mo)", "starting_structure": "a calculated one from the Alexandria database"}, "ground_state": {"method": "r²SCAN+U", "program": "dft", "energy_above_hull_meV_per_atom": 2, "magnetic_order": "antiferromagnetic"}, "notes_on_the_results": {"notes": ["Where the gap without exact exchange is narrow or closed, as it is here, HSE06's electronic permittivity can be far off.", "The remaining notes are on the crystal's structure and ground state.", "The crystal's relaxation began in space group Fm-3m with 10 atoms in the primitive cell, and didn't keep that symmetry.", "Against the structure on which the magnetic orders were first compared, the lowest one's relaxation strains the crystal by up to 1.4%."]}, "run_times": {"this_property": ["HSE06 single point (20 atoms, 36 k-points, spin-polarised): 3.7 min on 16 vCPUs (AMD EPYC).", "HSE06 DFPT permittivity and Born charges with their ground state (20 atoms, 36 k-points, further k-points of its own for the field's response, spin-polarised): 3.6 min on 32 vCPUs (AMD EPYC).", "Together these used 2.9 vCPU-hours."]}}